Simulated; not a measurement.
{"formula": "SrAu6Al", "space_group": "R-3m", "property": "electric field gradients and quadrupole couplings", "method": {"name": "r²SCAN", "program": "dft", "known_error": "These runs use's own PAW data, which differ from the ground state's."}, "notes": ["The gradients are for atoms at rest. Vzz is the tensor's principal value of largest size. A coupling is the size of eQVzz/h, for the isotope's tabulated quadrupole moment Q (Stone, IAEA, INDC(NDS)-0833, 2021).", "Spin–orbit coupling is left out, which can move the gradients at and beside Au. In our tests it moved some heavy elements' by next to nothing, and Bi's in Bi₂Se₃ by over half."], "caution": "Some of these results are doubtful; see the notes after them.", "structure": {"cell": {"a": 6.917, "c": 12.657}, "sites": [["Sr", "3a", 0, 0, 0], ["Au", "18h", 0.1327, 0.8673, 0.2285], ["Al", "3b", 0, 0, 0.5]], "relaxed_in": "r²SCAN", "starting_structure": "a calculated one from the Alexandria database"}, "values": {"sites": {"Sr": {"Vzz_1e21_V_per_m2": -5.37, "asymmetry": 0.0, "isotope": "87Sr", "quadrupole_coupling_size_MHz": 39.6, "highest_NQR_line_MHz": 6.6}, "Au": {"Vzz_1e21_V_per_m2": -12.9, "asymmetry": 0.44, "Vzz_axis": "towards a neighbouring Al", "isotope": "197Au", "quadrupole_coupling_size_MHz": 171, "highest_NQR_line_MHz": 88.3}, "Al": {"Vzz_1e21_V_per_m2": 5.56, "asymmetry": 0.0, "isotope": "27Al", "quadrupole_coupling_size_MHz": 19.7, "highest_NQR_line_MHz": 5.91}}}, "ground_state": {"method": "r²SCAN", "program": "dft", "energy_above_hull_meV_per_atom": 62, "magnetic_order": "none"}, "notes_on_the_results": {"notes": ["By Löwdin's projections in the DFT code, Au's d orbitals hold 9.73 electrons, and dxy + dx²−y² − (dxz + dyz)/2 − dz² is +0.07, with z along the axis of Vzz. These counts move charge from anions to cations, so they compare only between sites with like neighbours, and to about 0.03 electron. A positive imbalance makes Vzz more positive, but uneven p orbitals, which aren't counted, often outweigh it.", "The gradient at Au is less sure than the known error says. Those of linear gold(I) were 11 to 38% too small, and those of square-planar gold(III) up to 1.9 mm/s off, most of all where the measured one is near zero.", "At Sr and Al, a coarser mesh of k-points may change the gradient by up to a quarter, or by 0.04 × 10²¹ V/m² where it is small."]}, "run_times": {"this_property": ["r²SCAN single point with electric field gradients (8 atoms, 14×14×14 k-mesh): 89 s on 4 vCPUs (Intel Xeon).", "r²SCAN single point with electric field gradients on a coarser k-mesh as a check (8 atoms, 11×11×11 k-mesh): 24 s on 4 vCPUs (Intel Xeon).", "r²SCAN single point (8 atoms, 676 k-points): 23 s on 4 vCPUs (Intel Xeon).", "Together these used 9.1 vCPU-minutes."]}}